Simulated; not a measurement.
{"material": "amorphous SiO₂/largely crystalline HfO₂ with an oxide layer of Nd", "family": "dipole layers between amorphous silica and largely crystalline hafnia", "design": {"dopant": "Nd", "codopant": null, "share": 50}, "added_cations_1e14_per_cm2": {"Nd": 7.26}, "method": "Learned potentials made this structure. NEP89 quenched the two films, and PET-MAD relaxed them, and then, with every mass set to 25 u, melted the middle of the stack at 5000 K, held it at 3200 K for 4.5 ps, cooled it to 1400 K in 9 ps and then to 100 K, and relaxed it. r²SCAN in our DFT code at 500 eV (PAW, Γ point, dipole correction) then relaxed it for up to 12 steps, towards 0.12 eV/Å. Atoms tagged 0 stayed where the potentials put them, and those tagged 2 moved as one body. The undoped stacks' and crystalline oxides' values were calculated beforehand in our DFT code, with the same PAW files. A threshold shift is the vacuum step of a blank, which is the same stack with a layer of HfO₂, less this stack's. The learned potential is poor for open 4f shells, so it melted La in place of Nd, and only the DFT relaxation tells the two apart. There Nd is trivalent, with its 4f electrons held in the core, so their levels are left out of the gap.", "check_against_measurements": "This method missed its check: for six elements, differences between mean shifts were 0.32 V off, where 0.25 was allowed and predicting no change gives 0.44. That supports a large change's direction, and not its size. The other quantities are unchecked. No measured shift was compared for Nd.", "limits": "There is no silicon channel, gate metal or fixed charge, and the layer was put at the interface by hand. The potentials have no explicit long-range electrostatics. PET-MAD's energies favour large dipoles more than r²SCAN's do, so it probably exaggerates differences between layers. The slab's free faces can set its gap. The melt's height is fixed by an assumed volume for each oxide, which the added thickness mostly repeats.", "note": "This is one small glass. Its step scatters from glass to glass by 0.6 to 1.2 V, depending on the layer, so only the mean of many is a prediction. A state's shares are as our DFT code divides it among the atoms, and another division would give other shares.", "caution": "Some of these results are doubtful; see the notes after them.", "zero_of_the_shifts": "The blank only adds HfO₂ to HfO₂, which should shift nothing, yet its vacuum step lies 0.26 ± 0.05 V from that of the stack with no layer, for an unknown cause. So the zero of these shifts is unsure by about that much, and those from the blank were mostly more negative than the measured ones.", "threshold_shift_of_all_cells_V": {"mean": -0.508, "standard_error": 0.069, "cells": 127, "mean_from_the_stack_with_no_layer": -0.242}, "r2SCAN": {"vacuum_step_hafnia_less_silica_eV": 0.106, "slab_gap_eV": 3.889, "highest_filled_state_shares": {"O": 0.95, "Si": 0.0, "Hf": 0.05, "Nd": 0.0}, "lowest_empty_state_shares": {"O": 0.59, "Si": 0.08, "Hf": 0.01, "Nd": 0.32}, "threshold_shift_V": -1.732, "largest_force_left_eV_per_angstrom": 0.055, "dopants": {"Nd": {"effective_coordination_number": 4.8, "oxygen_bond_angstrom": 2.343, "share_of_its_oxygens_on_Si": 0.35, "share_of_its_oxygens_on_Hf": 0.54}}, "Si_O_Si_bridges": 45, "oxygens_on_one_Si": 6, "O_O_bonds": 0}, "structure_from_the_learned_potentials": {"cell_angstrom": [10.5, 10.5, 29.0], "elements": "O Si O O O O O O O O O O O Si Si Si O O Si Si O O O O Si Si O Si Si O Si O Si O O O O Si O Si Si O O O Si O O O O O Si O O O O O O O Si O Si O Si O O Si Si Si Si O O O O Hf O O O Hf O O O Hf O O Hf O O Hf Hf O O Hf O O O O Hf O O O O Hf Hf O Hf O Hf Hf O Hf O O O Hf O O Hf O O Hf O O O Hf Hf O Hf O O O O Hf Hf O O Hf O O O O O Hf O O Nd O Nd O Nd Nd O O Nd O O O O Nd O O O O Nd Nd", "tags": "10011000111011110011001000001110011011000111110101101001111000011100110012112122211122112221111112212122222121121222112122112111221221122111222111111111111111111111", "positions_angstrom": [[4.141, 9.504, 10.724], [8.002, 7.991, 5.901], [7.133, 3.147, 7.272], [7.872, 6.65, 9.394], [1.036, 6.416, 10.466], [8.863, 3.274, 5.364], [6.727, 7.056, 5.514], [1.797, 2.548, 8.351], [8.584, 0.723, 14.404], [1.916, 4.973, 12.492], [3.831, 3.665, 10.747], [3.029, 1.208, 6.437], [1.447, 9.47, 10.962], [8.542, 10.4, 13.019], [9.7, 3.48, 11.743], [3.182, 4.636, 13.428], [7.755, 9.486, 5.24], [6.931, 1.698, 5.015], [4.506, 5.115, 11.079], [2.798, 10.11, 11.533], [6.109, 5.636, 7.647], [7.339, 0.576, 7.376], [10.424, 3.103, 10.307], [2.779, 5.827, 8.253], [5.842, 5.8, 6.06], [6.678, 1.872, 8.142], [9.803, 2.257, 7.82], [6.895, 0.259, 5.817], [4.147, 8.758, 9.241], [0.658, 7.168, 13.142], [0.708, 5.994, 12.041], [10.271, 7.116, 8.032], [10.006, 3.238, 6.502], [2.965, 1.229, 11.351], [5.479, 2.095, 11.938], [5.298, 10.439, 5.819], [5.883, 5.319, 10.273], [7.003, 1.986, 11.319], [10.113, 4.796, 6.947], [2.876, 5.554, 6.653], [8.895, 7.682, 8.691], [6.991, 1.909, 9.709], [8.052, 3.15, 11.696], [2.669, 8.13, 9.118], [10.416, 9.872, 10.562], [10.264, 2.747, 13.024], [8.03, 8.326, 7.486], [3.551, 6.33, 10.687], [1.516, 6.285, 6.068], [9.818, 10.279, 12.016], [3.892, 2.456, 11.828], [4.183, 9.732, 7.985], [7.396, 0.556, 11.987], [0.881, 2.665, 5.852], [4.234, 6.1, 5.93], [9.474, 8.766, 9.809], [3.03, 9.741, 13.076], [3.031, 5.364, 14.844], [2.382, 6.624, 9.602], [3.01, 3.944, 6.46], [10.464, 6.344, 6.608], [6.355, 4.455, 5.245], [4.367, 0.51, 7.023], [9.84, 5.111, 11.921], [0.161, 0.626, 9.57], [6.301, 6.358, 9.087], [2.219, 2.569, 6.771], [7.271, 3.165, 5.659], [0.341, 2.149, 9.064], [5.412, 7.732, 9.193], [9.401, 7.14, 5.602], [5.075, 1.674, 7.925], [2.304, 9.414, 18.216], [9.279, 9.92, 23.557], [0.527, 9.742, 19.982], [9.343, 6.911, 18.266], [5.779, 8.456, 22.163], [9.327, 5.619, 19.835], [2.279, 0.679, 21.977], [2.28, 3.204, 22.165], [7.53, 0.713, 23.932], [7.573, 8.204, 18.506], [2.106, 6.816, 18.348], [3.89, 7.666, 16.569], [7.528, 7.337, 22.453], [4.028, 5.964, 23.924], [9.745, 5.381, 15.337], [4.107, 3.058, 18.598], [2.28, 9.921, 23.558], [4.03, 8.772, 23.984], [9.277, 0.673, 21.974], [5.784, 0.34, 19.879], [9.324, 1.664, 18.354], [7.504, 2.627, 16.51], [4.062, 4.527, 20.08], [7.524, 9.726, 20.001], [7.593, 3.034, 18.55], [4.029, 0.714, 23.928], [2.28, 8.454, 22.166], [7.351, 7.921, 16.386], [5.78, 5.93, 21.972], [2.272, 5.589, 19.926], [4.029, 2.089, 22.458], [9.279, 3.199, 22.168], [5.779, 4.673, 23.554], [7.526, 3.523, 23.983], [4.028, 7.34, 22.455], [0.531, 2.921, 18.624], [7.528, 8.771, 23.98], [4.004, 8.252, 18.555], [0.588, 1.752, 20.298], [0.53, 3.52, 23.983], [0.527, 4.466, 20.1], [5.78, 9.922, 23.557], [9.281, 8.45, 22.165], [0.526, 5.962, 23.933], [9.265, 0.32, 19.832], [3.989, 7.059, 20.26], [9.283, 5.923, 21.972], [2.306, 0.333, 19.828], [2.274, 5.928, 21.974], [4.03, 3.523, 23.983], [2.269, 4.181, 18.345], [0.519, 8.274, 18.504], [0.529, 7.334, 22.458], [0.497, 7.067, 20.297], [5.827, 5.595, 19.869], [0.739, 7.877, 16.232], [0.53, 8.77, 23.985], [7.529, 5.964, 23.924], [7.591, 4.517, 20.046], [2.279, 4.672, 23.556], [7.528, 2.086, 22.458], [7.551, 7.043, 20.254], [4.024, 2.966, 16.538], [0.53, 2.085, 22.457], [5.779, 3.206, 22.163], [4.038, 1.794, 20.286], [4.043, 9.751, 20.051], [9.243, 9.436, 18.161], [5.782, 0.68, 21.976], [9.279, 4.671, 23.557], [0.527, 0.711, 23.929], [0.808, 2.937, 16.403], [1.245, 5.382, 16.514], [5.832, 4.224, 18.277], [5.53, 9.488, 13.168], [7.918, 8.947, 13.385], [2.62, 7.951, 14.606], [2.806, 1.538, 15.81], [9.384, 4.18, 18.22], [3.351, 2.974, 13.322], [9.336, 3.036, 15.157], [5.811, 1.632, 18.33], [5.777, 9.463, 18.187], [2.346, 1.62, 18.257], [5.779, 6.904, 18.329], [6.695, 0.474, 16.341], [7.535, 1.788, 20.277], [4.597, 5.133, 12.711], [4.914, 7.649, 14.12], [4.924, 0.269, 15.026], [9.28, 7.559, 15.032], [5.586, 6.392, 15.996]]}, "structure_after_r2SCAN": {"cell_angstrom": [10.5, 10.5, 29.0], "elements": "O Si O O O O O O O O O O O Si Si Si O O Si Si O O O O Si Si O Si Si O Si O Si O O O O Si O Si Si O O O Si O O O O O Si O O O O O O O Si O Si O Si O O Si Si Si Si O O O O Hf O O O Hf O O O Hf O O Hf O O Hf Hf O O Hf O O O O Hf O O O O Hf Hf O Hf O Hf Hf O Hf O O O Hf O O Hf O O Hf O O O Hf Hf O Hf O O O O Hf Hf O O Hf O O O O O Hf O O Nd O Nd O Nd Nd O O Nd O O O O Nd O O O O Nd Nd", "tags": "10011000111011110011001000001110011011000111110101101001111000011100110012112122211122112221111112212122222121121222112122112111221221122111222111111111111111111111", "positions_angstrom": [[4.197, 9.441, 10.707], [8.002, 7.991, 5.901], [7.133, 3.147, 7.272], [7.886, 6.646, 9.397], [1.047, 6.329, 10.385], [8.863, 3.274, 5.364], [6.727, 7.056, 5.514], [1.797, 2.548, 8.351], [8.818, 0.471, 14.334], [1.94, 4.813, 12.357], [3.863, 3.582, 10.608], [3.029, 1.208, 6.437], [1.512, 9.404, 10.871], [8.631, 10.25, 12.922], [9.679, 3.451, 11.669], [3.181, 4.465, 13.329], [7.755, 9.486, 5.24], [6.931, 1.698, 5.015], [4.521, 5.024, 11.018], [2.832, 10.052, 11.496], [6.109, 5.636, 7.647], [7.339, 0.576, 7.376], [10.386, 3.144, 10.217], [2.779, 5.827, 8.253], [5.842, 5.8, 6.06], [6.678, 1.872, 8.142], [9.803, 2.257, 7.82], [6.895, 0.259, 5.817], [4.178, 8.728, 9.216], [0.806, 7.098, 12.982], [0.759, 5.877, 11.951], [10.271, 7.116, 8.032], [10.006, 3.238, 6.502], [2.98, 1.149, 11.198], [5.491, 1.99, 11.832], [5.298, 10.439, 5.819], [5.905, 5.28, 10.243], [7.039, 1.935, 11.301], [10.113, 4.796, 6.947], [2.876, 5.554, 6.653], [8.895, 7.682, 8.691], [7.042, 1.853, 9.686], [8.027, 3.152, 11.658], [2.71, 8.095, 9.099], [10.488, 9.839, 10.499], [10.3, 2.59, 12.824], [8.03, 8.326, 7.486], [3.583, 6.281, 10.682], [1.516, 6.285, 6.068], [9.921, 10.2, 11.957], [3.917, 2.362, 11.683], [4.183, 9.732, 7.985], [7.482, 0.52, 11.965], [0.881, 2.665, 5.852], [4.234, 6.1, 5.93], [9.488, 8.774, 9.767], [3.078, 9.712, 13.038], [3.034, 5.232, 14.714], [2.413, 6.599, 9.604], [3.01, 3.944, 6.46], [10.464, 6.344, 6.608], [6.355, 4.455, 5.245], [4.367, 0.51, 7.023], [9.845, 5.073, 11.876], [0.209, 0.619, 9.542], [6.323, 6.338, 9.088], [2.219, 2.569, 6.771], [7.271, 3.165, 5.659], [0.348, 2.145, 9.05], [5.452, 7.721, 9.165], [9.401, 7.14, 5.602], [5.075, 1.674, 7.925], [2.645, 9.06, 17.852], [9.656, 9.511, 23.122], [0.873, 9.389, 19.597], [9.732, 6.529, 17.815], [6.155, 8.047, 21.728], [9.694, 5.247, 19.406], [2.656, 0.27, 21.542], [2.656, 2.796, 21.73], [7.906, 0.304, 23.498], [7.918, 7.856, 18.104], [2.469, 6.471, 17.923], [4.233, 7.548, 16.188], [7.905, 6.929, 22.018], [4.404, 5.555, 23.489], [9.88, 5.105, 14.965], [4.472, 2.716, 18.141], [2.656, 9.513, 23.123], [4.407, 8.363, 23.549], [9.654, 0.265, 21.539], [6.147, -0.025, 19.464], [9.693, 1.313, 17.909], [7.759, 2.335, 16.15], [4.429, 4.15, 19.649], [7.891, 9.347, 19.594], [7.939, 2.677, 18.148], [4.406, 0.305, 23.493], [2.656, 8.046, 21.731], [7.645, 7.635, 15.978], [6.156, 5.522, 21.537], [2.654, 5.213, 19.489], [4.405, 1.68, 22.022], [9.655, 2.791, 21.733], [6.156, 4.264, 23.118], [7.902, 3.115, 23.548], [4.404, 6.931, 22.02], [0.926, 2.544, 18.2], [7.904, 8.363, 23.545], [4.363, 7.912, 18.181], [0.98, 1.378, 19.858], [0.907, 3.112, 23.548], [0.884, 4.093, 19.652], [6.156, 9.514, 23.122], [9.657, 8.042, 21.73], [0.903, 5.553, 23.498], [9.62, -0.04, 19.4], [4.358, 6.665, 19.841], [9.659, 5.514, 21.537], [2.676, -0.019, 19.407], [2.65, 5.519, 21.539], [4.406, 3.114, 23.548], [2.622, 3.827, 17.917], [0.879, 7.941, 18.14], [0.905, 6.926, 22.023], [0.858, 6.687, 19.872], [6.185, 5.229, 19.433], [1.002, 7.563, 15.9], [0.906, 8.362, 23.55], [7.905, 5.556, 23.49], [7.981, 4.148, 19.615], [2.655, 4.263, 23.121], [7.904, 1.678, 22.024], [7.919, 6.661, 19.805], [4.452, 2.704, 16.11], [0.906, 1.677, 22.022], [6.155, 2.797, 21.728], [4.39, 1.411, 19.841], [4.413, 9.377, 19.651], [9.593, 9.071, 17.753], [6.158, 0.271, 21.541], [9.656, 4.262, 23.122], [0.903, 0.302, 23.494], [1.179, 2.628, 15.987], [1.258, 5.113, 16.32], [6.204, 3.872, 17.886], [5.644, 9.302, 12.858], [7.978, 8.795, 13.186], [2.825, 7.74, 14.408], [3.13, 1.29, 15.398], [9.792, 3.835, 17.721], [3.341, 2.809, 13.188], [9.637, 2.737, 15.004], [6.174, 1.284, 17.931], [6.162, 9.129, 17.785], [2.721, 1.248, 17.789], [6.101, 6.558, 17.895], [6.982, 0.173, 15.996], [7.91, 1.399, 19.847], [4.617, 4.923, 12.635], [5.048, 7.406, 13.685], [5.213, 0.022, 14.675], [9.55, 7.285, 14.723], [5.859, 6.251, 15.546]]}, "notes_on_the_results": {"known_limit": "Where our DFT code holds a lanthanide's 4f shell in the core, it uses pslibrary's PAW files with an added f projector. That projector was set by agreement with VASP, so a repeat in VASP isn't wholly independent. "}, "run_times": ["melt and quench of 2 cells with the learned potential PET-MAD, 64 runs (164 atoms): 2,869 to 5,592 s each on 4 vCPUs (AMD EPYC, Intel Xeon).", "r²SCAN relaxation in our DFT code, 127 runs (164 atoms): 146 to 1,504 s each on 16 vCPUs (AMD EPYC, Intel Xeon).", "HSE06 single point in our DFT code, 4 runs (164 atoms): 504 to 680 s each on 16 vCPUs (AMD EPYC, Intel Xeon)."]}